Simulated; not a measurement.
{"formula": "MgTiCuIn", "space_group": "P4mm", "property": "magnetic moments under pressure", "method": {"name": "r²SCAN, from cells of slightly less and more volume with the shape and atoms relaxed, at 0 K", "program": "dft", "known_error": "In our tests of r²SCAN on three strongly magnetic metals, the net moment's fall with pressure was within 12% of the measured one in two of them, but three times too small in YFe₂, and in 29 crystals whose d ln m/d ln V was 1 or more, another meta-GGA found no magnetic order in half, and typically differed by a factor of two in the rest."}, "notes": ["The remaining notes are on the crystal's structure and ground state.", "r²SCAN can give a metal moments that are too large, or that the real one lacks, and can choose the wrong order."], "caution": "The crystal's structure or ground state is in some doubt; see the notes after the results.", "values": {"log_moment_slope_with_log_volume": 0.61, "hydrostatic_bulk_modulus_GPa": 81.0}, "structure": {"cell": {"a": 3.05, "c": 7.575}, "sites": [["Mg", "1a", 0, 0, 0], ["Ti", "1a", 0, 0, 0.4157], ["Cu", "1b", 0.5, 0.5, 0.2138], ["In", "1b", 0.5, 0.5, 0.6974]], "relaxed_in": "r²SCAN", "starting_structure": "a calculated one from the Alexandria database"}, "ground_state": {"method": "r²SCAN", "program": "dft", "energy_above_hull_meV_per_atom": 42, "magnetic_order": "ferromagnetic", "kind_of_order_is_decided_in_this_method": false}, "notes_on_the_results": {"notes": ["With 2% less and more volume (steps of 0.02 in ln V), and the shape and atoms relaxed, in the same magnetic order, the pressure changes by +1.69 and −1.55 GPa, which is a bulk modulus of 81.0 GPa. Each 1% of volume changes a by 0.31% and c by 0.39%.", "The integral of the spin density's size, which is 0.29 μB per atom, changes by −1.21% when squeezed and by +1.24% when stretched, so d ln m/d ln V is 0.61. The net moment changes by −0.009 and +0.009 μB per formula unit.", "The remaining notes are on the crystal's structure and ground state.", "The magnetic order is undecided, since the lowest states are too close to rank with confidence."]}, "run_times": {"this_property": ["r²SCAN relaxation in a fixed cell, 5 runs (4 atoms, 2,904 k-points, spin-polarised): from 18 s (2 steps) to 35 s (4 steps) on 16 vCPUs (AMD EPYC), summing to 2.0 min."]}}